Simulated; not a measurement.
{"formula": "Na14Mg2Te9", "space_group": "P-3", "property": "point defect", "of": {"defect": "interstitial Mg"}, "method": {"name": "HSE06 supercell at one k-point, with the atoms held where r²SCAN+rVV10 left them after a search in PBEsol, and corrected for its size", "program": "VASP 6.6.1, with our DFT code for the band gap and the permittivities, and pydefect 0.10.1 for the correction"}, "notes": ["Charges from +2 to 0 were calculated, in a supercell of 75 atoms whose images lie 15.1 Å apart. There, at one mean-value k-point, away from Γ, VASP relaxed seven defect structures with PBEsol, and then, with r²SCAN+rVV10, the best at each charge that the defect held. A relaxation stops, often at its first step in the second functional, once it is predicted to gain under 4 meV more in the first or 8 meV in the second, and that gain is counted. One that runs out of steps may have up to 50 meV left. The size correction (after Kumagai and Oba) uses a static permittivity of 6.5 to 6.7 by axis.", "Only its likeliest places were calculated, so a lower one may have been missed. Only the nearest neighbours are listed, so longer bonds may be left out.", "The remaining notes are on the crystal's structure and ground state.", "The gap in r²SCAN+rVV10 is typically 20 to 30% too narrow, by our tests.", "With spin–orbit coupling a gap in r²SCAN+rVV10 is usually too narrow, so it needn't be nearer the real one than the gap without."], "caution": "Some of these results are doubtful; see the notes after them.", "structure": {"cell": {"a": 8.786, "c": 12.303}, "sites": [["Na", "2c", 0, 0, 0.251], ["Na", "6g", 0.0241, 0.3498, 0.0891], ["Na", "6g", 0.0538, 0.682, 0.4078], ["Mg", "2d", "1/3", "2/3", 0.7422], ["Te", "1a", 0, 0, 0], ["Te", "2d", "1/3", "2/3", 0.9715], ["Te", "6g", 0.0465, 0.6938, 0.6629]], "relaxed_in": "r²SCAN+rVV10", "starting_structure": "a calculated one from the Alexandria database"}, "values": {"host_band_gap_eV": 3.03, "stable_charges": [2, 0], "further_charges_may_be_stable": true, "transition_levels": [{"charges": "+2/0", "above_valence_band_eV": 2.23, "below_conduction_band_eV": 0.8}]}, "ground_state": {"method": "r²SCAN+rVV10", "program": "our DFT code", "energy_above_hull_meV_per_atom": 7, "magnetic_order": "none"}, "notes_on_the_results": {"notes": ["VASP then ran HSE06 on three of the defect's structures and on the perfect cell, with the atoms held. Those are the states that were stable in r²SCAN or might become so, and the hybrid hasn't tested any other charge. The valence-band top is the perfect cell's highest level, moved by r²SCAN's step from its k-point to the true top, and the gap of 3.0 eV is HSE06's by our DFT code. These values leave out spin–orbit coupling, which narrows the ground state's gap by 0.23 eV.", "As the Fermi level rises through the gap, the defect's charge goes from +2 to 0. (+2/0) lies 2.23 eV above the valence-band top and 0.80 eV below the conduction-band bottom. It takes more than one electron at once, but there the charge +1 lies 0.01 eV higher, so near that a negative U isn't shown. No negative state was found to be stable in the gap.", "Counting from the valence-band top, the study from r²SCAN+rVV10's energies, in the same gap, has (+2/+1) at 2.20 eV; (+1/0) at 2.33 eV.", "At a charge of +2, it has 4 Te at 2.92 to 2.95 Å. At a charge of 0, it has 4 Te at 3.29 to 3.63 Å and 6 Na at 3.33 to 3.39 Å.", "No run was made at a negative charge, since the search stops where PBEsol shows no level of the defect's own for more electrons, so such a state isn't ruled out.", "HSE06 often makes so wide a gap too narrow, by a few tenths of an eV or, in the widest, by over 2 eV, so levels may lie further from one edge or both than is given, and one just inside the true gap may be missed.", "The remaining notes are on the crystal's structure and ground state.", "The ground state's band edges weren't searched for again with spin–orbit coupling, so its gap with that may be too wide."], "on_the_method": {"known_error": "This sort of defect wasn't checked systematically, but donors' levels deeper than 0.1 eV were 0.3 eV from measured ones on average, and anion vacancies' 0.5 eV."}}, "run_times": {"this_property": ["Our DFT code, r²SCAN single point (25 atoms, 18 k-points): 22 s on 4 vCPUs (Intel Xeon).", "Our DFT code, r²SCAN single point (25 atoms, 48 k-points): 14 s on 16 vCPUs (Intel Xeon).", "Our DFT code, r²SCAN single point with band energies, 3 runs (25 atoms): from 15 s (24 k-points, bands at 4 k-points) to 28 s (18 k-points, bands at 37 k-points) on 16 vCPUs (Intel Xeon), summing to 67 s.", "Our DFT code, HSE06 single point with band energies (25 atoms, 18 k-points, bands at 2 k-points): 3.5 min on 32 vCPUs (Intel Xeon).", "Our DFT code, r²SCAN DFPT Γ-point phonons, permittivity and Born charges with their ground state (25 atoms, 18 k-points, further k-points of its own for the field's response): 3.1 min on 16 vCPUs (Intel Xeon).", "pydefect, finite-size charge corrections, 9 runs: 2 to 3 s each on 4 vCPUs, summing to 21 s.", "Its runs, timed or not, include those on the perfect crystal, and the semilocal search for the defect's structures."]}}